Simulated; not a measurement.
{"material": "amorphous Sb₂₄Ge₆Se₇₀", "nominal_atomic_percent": {"Ge": 6.0, "Sb": 24.0, "Se": 70.0}, "how_its_cells_were_made": "A learned potential (a NEP) cooled 6 melts of about 100 atoms (starting temperature 1200 K) at 0.7 K/ps, under 0.3 GPa, and another, PET-MAD, annealed them. VASP, in r²SCAN+rVV10 without spin, then relaxed each glass's atoms and volume at 0 K. The melts were cooled under a load, which was chosen to bring six trial glasses near their measured densities. So fast a quench leaves more disorder than a real glass has, and the composition may really crystallise or unmix.", "cells": 6, "density": {"method": "The volume that VASP's r²SCAN+rVV10 gave after the learned potential's quench.", "known_error": "It was about 4% under the measured density in 32 chalcogenide glasses and films.", "g_per_cm3": 4.83}, "thermal_conductivity": {"method": "Calculated by the harmonic theory of Allen and Feldman, in r²SCAN+rVV10 without spin, by our plane-wave PAW DFT code. That relaxed each cell's atoms again at its volume, to 0.003 eV/Å, and found its force constants by perturbation theory, at 300 eV and Γ. They were interpolated to 4×4×4 wavevectors. The long-ranged forces of the Born charges are left out in every cell, where the filled and empty levels at that k-point, which may be a defect's, lie within 0.5 eV, and the levels there are smeared by 0.05 eV. A mode's diffusivity sums its couplings to the others by the heat flux, and we gave that sum's delta function a Gaussian's standard deviation of 0.34 to 0.35 meV, which is four spacings of the lower half of the modes. The modes have Bose–Einstein statistics, and the structure is frozen at every temperature. Anharmonicity, the long free paths of sound waves, any electrons' heat and a film's interfaces are left out.", "known_error": "It usually reads low, and it failed its check on changes. For about 35 chalcogenide glasses and films at room temperature, it gave a median of about 0.75 of the measured value, and 0.6 to 1.15 for eight in ten. Most bulk selenides read about 0.7, as did Ge₂Sb₂Te₅, the best-measured film, while one laboratory's films and two Te-rich glasses mostly read high. It followed the changes among bulk Ge–Ga–Se glasses, but among like tellurides it did worse than assuming none. Other temperatures are unchecked, and many such glasses soften or crystallise below 600 K.", "numerical_tests": "In tests on about ten chalcogenide cells, another k-point moved the value at 300 K by up to 4%, and the recommended 500 eV by about 1% at most. Leaving out the Born charges' forces lowered it by 2 to 6%. VASP's force constants, with our own sum, gave 7% more in one cell. Twice the atoms moved GeSe₂'s by −1 ± 3%.", "cautions": ["Some of these results are doubtful; see the notes after them."], "at_300_k_w_per_m_k": 0.147, "its_standard_error_over_the_cells": 0.002, "by_cell_at_300_k_w_per_m_k": {"1": 0.146, "2": 0.146, "3": 0.157, "4": 0.144, "5": 0.142, "6": 0.147}, "thermal_diffusivity_at_300_k_mm2_per_s": 0.113, "by_temperature_w_per_m_k": {"100 K": 0.135, "150 K": 0.142, "200 K": 0.145, "250 K": 0.146, "300 K": 0.147, "400 K": 0.148, "500 K": 0.148, "600 K": 0.148}, "notes_on_the_results": {"cautions": ["In cell 2, some interpolated modes away from Γ are imaginary, and are left out."]}}, "minimum_thermal_conductivity": {"method": "Cahill and Pohl's formula, for comparison, with the speeds of sound from Voigt's averages of VASP's r²SCAN+rVV10 elastic constants. For those a learned potential proposed how the ions follow a strain.", "known_error": "It reads high. For about 35 chalcogenides, the value at 300 K was a median 1.3 times the measured one, and 1.1 to 2.1 for eight in ten. Such cells' Young's moduli average about 14% under the measured ones, so the speeds are probably a little low.", "longitudinal_and_transverse_speeds_km_per_s": [2.19, 1.19], "at_300_k_w_per_m_k": 0.26, "at_high_temperature_w_per_m_k": 0.26}, "thermodynamics": {"method": "Our harmonic sums over the same r²SCAN+rVV10 modes of our DFT code, at constant volume.", "known_error": "They weren't checked against measurements. They leave out anharmonicity, expansion, the glass transition and the configurational entropy.", "heat_capacity_j_per_g_k": {"100 K": 0.208, "150 K": 0.241, "200 K": 0.257, "250 K": 0.265, "300 K": 0.269, "400 K": 0.274, "500 K": 0.276, "600 K": 0.278}, "vibrational_entropy_at_300_k_j_per_k_and_mole_of_atoms": 44.0, "zero_point_energy_mev_per_atom": 23.5}, "vibrations": {"method": "Our sums over the same harmonic r²SCAN+rVV10 modes and Allen–Feldman diffusivities of our DFT code, with the cells pooled. A participation ratio is 1 where all atoms share a mode's energy equally.", "known_error": "They weren't checked against measurements. In four cells of various glasses, VASP's wavenumbers agreed within about 5 cm⁻¹ (root mean square). So small a cell describes the lowest band poorly, and overstates a localised mode's participation ratio.", "columns": ["per cent of the modes", "their mean diffusivity in mm²/s", "per cent of the conductivity at 300 K", "their mean participation ratio at Γ"], "by_wavenumber_per_cm": {"0 to 20": [3.2, 0.419, 12.5, 0.41], "20 to 40": [9.7, 0.278, 25.0, 0.48], "40 to 60": [12.1, 0.192, 21.3, 0.48], "60 to 80": [12.1, 0.143, 15.8, 0.45], "80 to 100": [11.0, 0.11, 11.0, 0.4], "100 to 120": [8.6, 0.07, 5.5, 0.32], "120 to 140": [4.8, 0.034, 1.5, 0.17], "140 to 160": [2.4, 0.019, 0.4, 0.09], "160 to 180": [4.9, 0.035, 1.5, 0.14], "180 to 200": [7.9, 0.04, 2.7, 0.2], "200 to 220": [7.8, 0.029, 1.9, 0.17], "220 to 240": [4.8, 0.013, 0.5, 0.1], "240 to 260": [3.6, 0.006, 0.2, 0.05], "260 to 280": [3.9, 0.007, 0.2, 0.06], "280 to 300": [2.4, 0.006, 0.1, 0.04], "300 to 320": [0.8, 0.002, 0.0, 0.03]}}, "run_times": ["r²SCAN+rVV10 relaxation, perturbation theory and Allen–Feldman sums in our DFT code, 6 runs (100 atoms): 973 to 1,328 s each on 16 vCPUs (AMD EPYC)."]}